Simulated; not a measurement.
{"formula": "SrMg2CuAu4", "space_group": "R-3m", "property": "relaxed structure and formation energy", "method": {"name": "r²SCAN", "program": "dft", "known_error": "On alloys and other crystals with few anions or none in our tests, it missed measured formation enthalpies by 0.05 eV per atom and volumes by 1.5% on average. Its competing phases and elements may have used any of our builds. Put on one zero, their energies agreed within 0.13 meV per atom in nine of ten, but about one magnetic run in fifty ended in another state."}, "notes": ["A learned potential took the relaxation's first steps, and DFT finished it. No distortion of lower symmetry was looked for, except any that an order of spins or orbitals brings, so the crystal may be unstable against one.", "The values with spin–orbit coupling rest on a further run, with no atom moved. All the others leave it out.", "The hull is built from a list of measured and predicted phases of these elements, in the same method. Most of those were relaxed by a learned potential and then loosely by DFT, which in a few left the potential's cell as it was.", "In our tests the cohesive energies of 22 transition metals missed by 0.4 eV per atom on average, and a compound carries its elements' errors in proportion.", "The states at the Fermi level are averaged over about 0.1 eV.", "A label such as Au1 counts that element's sites, in the structure's order.", "The formation energy is relative to fcc Sr (ferromagnetic in r²SCAN, unlike the real metal; the moments lower that metal by about 8 meV per Sr atom), hcp Mg, fcc Cu and fcc Au.", "Our list of phases has no other structure of this formula, so none was compared."], "structure": {"cell": {"a": 4.513, "c": 27.632}, "sites": [["Sr", "3a", 0, 0, 0], ["Mg", "6c", 0, 0, 0.2327], ["Cu", "3b", 0, 0, 0.5], ["Au", "6c", 0, 0, 0.133], ["Au", "6c", 0, 0, 0.4052]], "relaxed_in": "r²SCAN", "before_relaxation": {"source": "a calculated one from the Alexandria database", "space_group": "R-3m", "cell": {"a": 4.59, "c": 27.584}, "sites": [["Sr", "3a", 0, 0, 0], ["Mg", "6c", 0, 0, 0.2324], ["Cu", "3b", 0, 0, 0.5], ["Au", "6c", 0, 0, 0.1309], ["Au", "6c", 0, 0, 0.4042]]}}, "values": {"formation_energy_eV_per_atom": -0.505, "energy_above_hull_meV_per_atom": 97, "cohesive_energy_eV_per_atom": 3.36, "band_gap_eV": 0.0, "states_at_fermi_level_per_eV_per_atom": 0.33, "unenhanced_sommerfeld_coefficient_mJ_per_K2_per_mol_of_atoms": 0.78, "density_g_per_cm3": 10.09, "volume_Å3_per_atom": 20.31, "magnetic_order": "none", "formation_energy_with_spin_orbit_eV_per_atom": -0.513, "band_gap_with_spin_orbit_eV": 0.0, "states_at_fermi_level_with_spin_orbit_per_eV_per_atom": 0.3, "dimensions_of_bonding": 3, "is_polar": false, "nearest_neighbours_Å": {"Cu–Au": 2.62, "Mg–Au": 2.72, "Sr–Au": 3.28}, "neighbours": {"Sr": "8 Au (6 at 3.28 and 2 at 3.68 Å) and 6 Mg at 3.81 Å", "Mg": "7 Au (3 at 2.72, 1 at 2.75 and 3 at 2.76 Å), 3 Cu at 3.18 Å and 3 Sr at 3.81 Å", "Cu": "8 Au (2 at 2.62 and 6 at 2.77 Å) and 6 Mg at 3.18 Å", "Au1": "4 Mg (1 at 2.75 and 3 at 2.76 Å), 3 Cu at 2.77 Å, 6 Au (3 at 3.11 and 3 at 3.20 Å) and 1 Sr at 3.68 Å", "Au2": "1 Cu at 2.62 Å, 3 Mg at 2.72 Å, 3 Au at 3.11 Å and 3 Sr at 3.28 Å"}, "lowest_mixture_of_other_formulas": [{"formula": "MgAu", "space_group": "Pm-3m", "share_of_atoms": 0.5, "formation_energy_eV_per_atom": -0.61, "structure_is_from": "the Materials Project"}, {"formula": "SrAu2", "space_group": "Imma", "share_of_atoms": 0.375, "formation_energy_eV_per_atom": -0.793, "structure_is_from": "the Materials Project"}, {"formula": "Cu", "share_of_atoms": 0.125}], "energy_above_that_mixture_meV_per_atom": 97}, "notes_on_the_results": {"notes": ["No lower state came from starting with parallel spins."]}, "run_times": {"relaxation_and_ground_state": ["The learned potential PET-MAD, first guess at the structure, which DFT may not use (8 atoms): 13 s on 4 vCPUs (Intel Xeon).", "r²SCAN single point, 5 runs (8 atoms): from 10 s (242 k-points, light settings) to 24 s (722 k-points) on 4 vCPUs (Intel Xeon), summing to 82 s.", "r²SCAN relaxation (8 atoms, 256 k-points, 5 steps): 34 s on 4 vCPUs (Intel Xeon).", "r²SCAN single point with band energies (8 atoms, 338 k-points, bands at 156 k-points): 15 s on 16 vCPUs (Intel Xeon).", "r²SCAN single point with density of states (8 atoms, 196 k-points, 1,568-point k-mesh for the density of states): 18 s on 16 vCPUs (Intel Xeon).", "r²SCAN+SOC single point with density of states (8 atoms, 196 k-points, 1,568-point k-mesh for the density of states): 19 s on 16 vCPUs (AMD EPYC).", "Together these used 22 vCPU-minutes."]}}